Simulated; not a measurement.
{"molecule": "ZnMe(NC4H8)", "what": "The cross section and rate for the ionisation of methyl(pyrrolidino)zinc by electrons, with its polarisability, in the gas", "formula": "C5H11NZn", "ligands": {"Me": "methyl", "NC4H8": "pyrrolidino"}, "about": "Each species is calculated as one molecule in vacuum, in its lowest form found. Molecules are chosen to fill series, and some have never been made.", "series": ["The ions of ZnMeX, in the gas"], "method": {"structure": "The lowest form found of the neutral, a singlet, from starts that the learned potential OrbMol-v2 proposed. It was relaxed in ωB97X-D3(BJ), in PySCF.", "cross_section": "The binary-encounter-Bethe (BEB) model of Kim and Rudd (Phys. Rev. A 50, 3954), a formula with no fitted constant, on the binding and kinetic energies of Hartree–Fock orbitals from PySCF 2.15.1. Those are in def2-TZVP. The level with the largest share (99%) of the orbital that ωB97X-D3(BJ)'s ion lacks is moved to ωB97M-V's vertical ionisation energy, as is any that lies above that, and the others keep Hartree–Fock's energies, which are often too deep. The rates depend strongly on those levels, so they're rougher than the peak. It's the total over all the ions that a collision gives, but leaves out excitation followed by autoionisation. Orbitals of like energies are listed together. Atoms beyond Ne have that basis uncontracted, and SBKJC core potentials, after Huo and Kim (Chem. Phys. Lett. 319, 576). Ionisation from those cores is left out.", "on_G₀W₀'s_levels": "The same sum, on ωB97X-D3(BJ)'s orbitals in that basis, with their binding energies from PySCF's G₀W₀ (density-fitted, by analytic continuation), and with no level moved. Each estimates a band of the photoelectron spectrum, without spin–orbit coupling, though beyond about 20 eV a real band often breaks up into satellites. Levels that DFT puts deeper than 40 eV only keep DFT's energies, and are marked so. A level's make-up is Löwdin's, in the free atoms' orbitals.", "dipole_and_polarisability": "ωB97M-V without its VV10 term, in PySCF, with all electrons in x2c-TZVPPall and diffuse functions. The polarisability is the electronic part alone, from the dipole in small static fields."}, "checks_against_measurements": ["On 13 measured peak cross sections of main-group molecules (etchants, CO2 and halides of Si, Ga, Ge and Sn), BEB on Hartree–Fock's levels is off by a mean of 1.54 Å² (20.6%), and it misses the limits that were set beforehand (20% in values, 50% in their differences, and 85% of those with the right sign). Its mean signed error is -9.8%, and its largest is 3.71 Å². Its differences between related molecules are 38% off, and 10 of the 11 that are clearly not zero have the right sign. On those 13, BEB on G₀W₀'s levels is off by 22.7%, and misses the limits too. On 7 more (alcohols, oxides of nitrogen and C2H2), which are too few to judge, the two are off by 12.5% and 20.6%, or 16.1% and 19.5% with a rough value for SiMe4.", "The rates, and the cross sections away from the peak, aren't checked.", "On 240 measured photoelectron bands up to 20 eV, of 50 small closed-shell molecules with no metal (matched in order), G₀W₀ is off by a mean of 0.24 eV (1.6%) and at most 1.0 eV, which passes the limit of 3% that was set beforehand. On 58 measured first bands of closed shells, many with heavy atoms, G₀W₀ is off by a mean of 0.15 eV (1.3%) and at most 0.5 eV, which passes the limit of 3% that was set beforehand. Radicals' aren't checked.", "On 16 measured polarisabilities (of hydrides, halides, three metallocenes and OsO4), ωB97M-V is off by a mean of 0.31 Å³ (3.6%), which passes the limit of 6% that was set beforehand, as do its trends. It had no case like this one, so this counts as unchecked."], "vertical_ionisation_energy_eV": {"ωB97M-V": 7.45, "PBE0-D3(BJ)": 7.3, "r²SCAN-D4": 7.25, "B2GP-PLYP-D3(BJ)": 7.46, "CCSD(T)": 7.54}, "Hartree–Fock_orbitals_[binding_eV,kinetic_eV,electrons]": [[8.6, 44.8, 2, "moved to the ionisation energy"], [10.7, 32.7, 2], [12.0, 30.7, 2], [12.1, 43.3, 2], [12.8, 36.1, 4], [13.6, 39.9, 2], [14.3, 28.9, 4], [14.8, 29.9, 2], [15.6, 29.8, 2], [17.0, 38.9, 2], [17.6, 31.9, 2], [20.2, 156.6, 2], [20.8, 107.2, 2], [21.3, 298.9, 6], [21.4, 224.2, 2], [21.7, 133.4, 2], [24.7, 43.5, 2], [26.1, 37.7, 2], [27.1, 43.1, 2], [32.2, 43.5, 2], [105.8, 151.2, 6], [158.0, 79.2, 2], [305.2, 436.0, 10], [421.9, 601.9, 2]], "BEB_cross_section_Å²": {"8 eV": 0.113, "10 eV": 0.547, "12 eV": 1.08, "15 eV": 2.81, "20 eV": 6.57, "30 eV": 12.1, "50 eV": 16.8, "70 eV": 18.0, "100 eV": 17.7, "200 eV": 14.4, "500 eV": 8.81, "1000 eV": 5.47}, "its_peak": {"eV": 77, "Å²": 18.0}, "BEB_rate_coefficient_for_Maxwellian_electrons_m³_per_s": {"kT = 2 eV": {"value": 7.2e-16, "with_the_methods'_highest_and_lowest_ionisation_energies": [6.9e-16, 8.1e-16]}, "kT = 3 eV": {"value": 4.5e-15, "with_the_methods'_highest_and_lowest_ionisation_energies": [4.4e-15, 4.8e-15]}, "kT = 5 eV": {"value": 2.5e-14, "with_the_methods'_highest_and_lowest_ionisation_energies": [2.5e-14, 2.6e-14]}, "kT = 10 eV": {"value": 1.2e-13, "with_the_methods'_highest_and_lowest_ionisation_energies": [1.2e-13, 1.3e-13]}}, "on_G₀W₀'s_levels": {"G₀W₀_levels_[binding_eV,kinetic_eV,electrons,make-up]": [[7.7, 48.2, 2, "74% N 2p"], [10.2, 36.2, 2, "64% C 2p, 20% N 2p"], [11.4, 48.8, 2, "49% C 2p"], [11.5, 31.1, 2, "52% C 2p, 47% H 1s"], [11.9, 36.2, 2, "75% C 2p, 21% H 1s"], [12.1, 41.5, 2, "65% C 2p"], [12.7, 45.3, 2, "47% C 2p, 26% N 2p"], [13.6, 37.0, 2, "56% C 2p, 37% H 1s"], [13.6, 41.2, 2, "55% C 2p, 37% H 1s"], [13.7, 32.7, 2, "55% C 2p, 29% H 1s"], [14.5, 35.5, 2, "57% C 2p, 28% H 1s"], [15.3, 106.3, 2, "44% C 2p, 27% Zn 3d"], [16.1, 79.0, 2, "53% C 2p, 21% H 1s"], [16.6, 266.2, 4, "88% Zn 3d"], [16.7, 303.9, 4, "100% Zn 3d"], [16.9, 141.7, 2, "43% Zn 3d, 25% C 2p"], [18.9, 40.0, 2, "30% C 2s, 29% H 1s"], [18.9, 55.6, 2, "29% C 2p, 23% H 1s"], [21.8, 37.8, 2, "53% C 2s, 40% H 1s"], [22.8, 38.5, 2, "53% C 2s, 23% H 1s"], [23.4, 43.2, 2, "43% C 2s, 21% C 2p"], [27.4, 43.8, 2, "36% C 2s, 33% N 2s"], [90.2, 150.6, 6, "100% Zn 3p", "DFT's"], [137.5, 78.8, 2, "99% Zn 3s", "DFT's"], [279.4, 435.5, 10, "99% C 1s", "DFT's"], [391.0, 601.4, 2, "100% N 1s", "DFT's"]], "BEB_cross_section_Å²": {"8 eV": 0.0538, "10 eV": 0.436, "12 eV": 1.1, "15 eV": 3.25, "20 eV": 7.33, "30 eV": 13.3, "50 eV": 18.4, "70 eV": 19.6, "100 eV": 19.3, "200 eV": 15.9, "500 eV": 9.76, "1000 eV": 6.07}, "its_peak": {"eV": 78, "Å²": 19.7}, "BEB_rate_coefficient_for_Maxwellian_electrons_m³_per_s": {"kT = 2 eV": 7.1e-16, "kT = 3 eV": 4.7e-15, "kT = 5 eV": 2.8e-14, "kT = 10 eV": 1.4e-13}, "agreement": "Its first level, at 7.70 eV, is 3% above ωB97M-V's vertical ionisation energy. Its peak is 9% above that on Hartree–Fock's levels, and its rate at kT = 3 eV is 6% above theirs."}, "in_ωB97M-V": {"dipole_moment_D": 0.29, "mean_polarisability_Å³": 14.2}, "atoms_in_ωB97X-D3(BJ)_Å": "Zn 0.000 0.000 0.000; C 0.227 -1.682 -0.920; H -0.727 -2.048 -1.332; H 0.940 -1.585 -1.755; H 0.617 -2.455 -0.238; C 0.506 3.060 2.595; C 0.549 3.810 1.241; C -0.257 2.907 0.282; N -0.171 1.581 0.868; C -0.324 1.792 2.298; H 1.521 2.785 2.917; H 0.058 3.664 3.400; H 0.124 4.824 1.304; H 1.587 3.911 0.888; H -1.310 3.262 0.241; H 0.132 2.927 -0.749; H -1.386 1.976 2.567; H 0.011 0.918 2.880", "run_times": ["ωB97X-D3(BJ) relaxations of a neutral species, with its vibrations, and its single points in four functionals and with spin–orbit coupling, and its ions at that structure, its Hartree–Fock orbitals and its dipole in small fields, in PySCF (18 atoms): 503 s on 8 vCPUs (AMD EPYC).", "ωB97X-D3(BJ) single points of a neutral and its cation, with the neutral's Hartree–Fock orbitals and G0W0 levels, in PySCF (18 atoms): 230 s on 8 vCPUs (AMD EPYC)."]}